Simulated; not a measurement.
{"material": "amorphous Dy₂Sr₂O₅ on GaN", "family": "amorphous insulators on GaN and silicon carbide", "design": {"channel": "GaN", "host": "Dy", "guest": "Sr", "share": 0.5, "nitrogen": 0}, "what": "one periodic stack of partly crystallised Dy₂Sr₂O₅ and GaN(0001), with two interfaces", "formula": "Dy22Ga120Sr22H18N120O64", "method": "Quenched from the melt with the learned potential PET-MAD, and partly relaxed in r²SCAN (our DFT code) with the channel's inner planes held. The barriers use this stack's line-up, HSE06 edges for the channel, and dielectric-dependent PBE0 edges for the vibrating glass. The channel is two mirrored halves, whose backs are capped with hydrogen and face each other across a gap.", "check_against_measurements": {"summary": "Barriers for holes were compared with 18 photoemission values from three groups, mostly of simple oxides on GaN. A change of insulator within one group's values was 0.63 eV off, against 1.03 eV for predicting no change, but among the metal oxides alone it was hardly better than predicting no change. Barriers for electrons failed the same check (1.6 eV off, no better than no change), and oxynitrides, the interface's own dipole and the other properties are unchecked.", "properties": {"barrier for holes": {"bar": "missed, with an error in a change of 0.63 eV, where 0.5 was allowed and predicting no change gives 1.03", "least_change_taken_as_resolved": "0.65 eV"}}, "failed": {"barrier for electrons": "an error in a change of 1.63 eV, against a bar of 0.50 and 1.60 for predicting no change"}}, "known_limit": "Against 12 measured cases on GaN and SiC, ten of this method's conduction edges were within about 0.8 eV, as often high as low. MgO's was about 3 eV too low, and that of an oxide of Al and Ti 1.5 eV too high. So a change in the barrier for electrons between insulators was no better than predicting none. Where our DFT code holds a lanthanide's 4f shell in the core, it uses pslibrary's PAW files with an added f projector. That projector was set by agreement with VASP, so a repeat in VASP isn't wholly independent.", "caveats": ["The learned potential treated Dy as Y. DFT has Dy with its 4f shell in the core, so the edges leave out any 4f levels.", "By our own rule, a cell is partly crystallised if its cations' strongest Bragg peak is over half a perfect crystal's. Glassy ones have 0.15 to 0.4 of it, and some lie between.", "The hybrid's gaps of these glasses can miss those of real films by about 2 eV either way. Silica's is 9.9 eV against a measured 8.9 (Afanas'ev and Stesmans, 2000), and MgO's barriers on GaN are 2.3 eV for holes and 0.1 for electrons, against a measured 1.2 and 2.8 (Supardan and colleagues, 2019)."], "quench_ps": 13.8, "partly_crystallised": true, "strongest_bragg_peak_of_the_cations": 0.721, "barriers_ev": {"electrons": 1.339, "holes": 0.401}, "r2scan_gap_at_one_k_point_ev": 1.783, "largest_force_left_ev_angstrom": 0.052, "structure_from_learned_potential": {"lattice_angstrom": [[9.567, 5.524, 0.0], [-9.567, 5.524, 0.0], [0.0, 0.0, 48.516]], "sites_fractional": [["Ga", 0.0191, 0.5027, 0.5789], ["Ga", 0.1616, 0.8294, 0.5783], ["Ga", 0.0018, 0.0008, 0.5795], ["Ga", 0.1632, 0.3303, 0.5781], ["Ga", 0.3407, 0.6745, 0.5791], ["Ga", 0.3348, 0.168, 0.5714], ["Ga", 0.4937, 0.4988, 0.5814], ["Ga", 0.6679, 0.8337, 0.5682], ["Ga", 0.5003, 0.0078, 0.5789], ["Ga", 0.6788, 0.3431, 0.5813], ["Ga", 0.8353, 0.6689, 0.5819], ["Ga", 0.8308, 0.1635, 0.58], ["N", 0.1762, 0.673, 0.5642], ["N", 0.3294, 0.9981, 0.5645], ["N", 0.1666, 0.165, 0.5641], ["N", 0.3322, 0.5017, 0.5658], ["N", 0.5041, 0.8423, 0.5641], ["N", 0.5051, 0.3373, 0.5667], ["N", 0.664, 0.662, 0.566], ["N", 0.8369, 0.0011, 0.5643], ["N", 0.6688, 0.1726, 0.566], ["N", 0.8463, 0.5079, 0.567], ["N", 0.9967, 0.8331, 0.5655], ["N", 0.9963, 0.327, 0.5647], ["Ga", 0.1674, 0.667, 0.5247], ["Ga", 0.3323, 0.9978, 0.5241], ["Ga", 0.1651, 0.1664, 0.5239], ["Ga", 0.3332, 0.5004, 0.5255], ["Ga", 0.4974, 0.8341, 0.5237], ["Ga", 0.5031, 0.3357, 0.525], ["Ga", 0.6669, 0.6628, 0.5245], ["Ga", 0.8368, 0.0035, 0.5238], ["Ga", 0.6675, 0.1681, 0.5257], ["Ga", 0.8361, 0.5015, 0.5262], ["Ga", 0.9991, 0.8328, 0.5254], ["Ga", 0.9992, 0.3328, 0.5249], ["N", 0.0, 0.5, 0.5116], ["N", 0.1667, 0.8333, 0.5116], ["N", 0.0, 0.0, 0.5116], ["N", 0.1667, 0.3333, 0.5116], ["N", 0.3333, 0.6667, 0.5116], ["N", 0.3333, 0.1667, 0.5116], ["N", 0.5, 0.5, 0.5116], ["N", 0.6667, 0.8333, 0.5116], ["N", 0.5, 0.0, 0.5116], ["N", 0.6667, 0.3333, 0.5116], ["N", 0.8333, 0.6667, 0.5116], ["N", 0.8333, 0.1667, 0.5116], ["Ga", 0.0, 0.5, 0.4713], ["Ga", 0.1667, 0.8333, 0.4713], ["Ga", 0.0, 0.0, 0.4713], ["Ga", 0.1667, 0.3333, 0.4713], ["Ga", 0.3333, 0.6667, 0.4713], ["Ga", 0.3333, 0.1667, 0.4713], ["Ga", 0.5, 0.5, 0.4713], ["Ga", 0.6667, 0.8333, 0.4713], ["Ga", 0.5, 0.0, 0.4713], ["Ga", 0.6667, 0.3333, 0.4713], ["Ga", 0.8333, 0.6667, 0.4713], ["Ga", 0.8333, 0.1667, 0.4713], ["N", 0.1667, 0.6667, 0.4581], ["N", 0.3333, 1.0, 0.4581], ["N", 0.1667, 0.1667, 0.4581], ["N", 0.3333, 0.5, 0.4581], ["N", 0.5, 0.8333, 0.4581], ["N", 0.5, 0.3333, 0.4581], ["N", 0.6667, 0.6667, 0.4581], ["N", 0.8333, 1.0, 0.4581], ["N", 0.6667, 0.1667, 0.4581], ["N", 0.8333, 0.5, 0.4581], ["N", 0.0, 0.8333, 0.4581], ["N", 1.0, 0.3333, 0.4581], ["Ga", 0.1667, 0.6667, 0.4177], ["Ga", 0.3333, 1.0, 0.4177], ["Ga", 0.1667, 0.1667, 0.4177], ["Ga", 0.3333, 0.5, 0.4177], ["Ga", 0.5, 0.8333, 0.4177], ["Ga", 0.5, 0.3333, 0.4177], ["Ga", 0.6667, 0.6667, 0.4177], ["Ga", 0.8333, 1.0, 0.4177], ["Ga", 0.6667, 0.1667, 0.4177], ["Ga", 0.8333, 0.5, 0.4177], ["Ga", 0.0, 0.8333, 0.4177], ["Ga", 1.0, 0.3333, 0.4177], ["N", 0.0, 0.5, 0.4045], ["N", 0.1667, 0.8333, 0.4045], ["N", 0.0, 0.0, 0.4045], ["N", 0.1667, 0.3333, 0.4045], ["N", 0.3333, 0.6667, 0.4045], ["N", 0.3333, 0.1667, 0.4045], ["N", 0.5, 0.5, 0.4045], ["N", 0.6667, 0.8333, 0.4045], ["N", 0.5, 0.0, 0.4045], ["N", 0.6667, 0.3333, 0.4045], ["N", 0.8333, 0.6667, 0.4045], ["N", 0.8333, 0.1667, 0.4045], ["Ga", 0.0, 0.5, 0.3642], ["Ga", 0.1667, 0.8333, 0.3642], ["Ga", 0.0, 0.0, 0.3642], ["Ga", 0.1667, 0.3333, 0.3642], ["Ga", 0.3333, 0.6667, 0.3642], ["Ga", 0.3333, 0.1667, 0.3642], ["Ga", 0.5, 0.5, 0.3642], ["Ga", 0.6667, 0.8333, 0.3642], ["Ga", 0.5, 0.0, 0.3642], ["Ga", 0.6667, 0.3333, 0.3642], ["Ga", 0.8333, 0.6667, 0.3642], ["Ga", 0.8333, 0.1667, 0.3642], ["N", 0.1667, 0.6667, 0.351], ["N", 0.3333, 1.0, 0.351], ["N", 0.1667, 0.1667, 0.351], ["N", 0.3333, 0.5, 0.351], ["N", 0.5, 0.8333, 0.351], ["N", 0.5, 0.3333, 0.351], ["N", 0.6667, 0.6667, 0.351], ["N", 0.8333, 1.0, 0.351], ["N", 0.6667, 0.1667, 0.351], ["N", 0.8333, 0.5, 0.351], ["N", 0.0, 0.8333, 0.351], ["N", 1.0, 0.3333, 0.351], ["H", 0.3333, 1.0, 0.33], ["H", 0.1667, 0.1667, 0.33], ["H", 0.3333, 0.5, 0.33], ["H", 0.5, 0.8333, 0.33], ["H", 0.6667, 0.6667, 0.33], ["H", 0.6667, 0.1667, 0.33], ["H", 0.8333, 0.5, 0.33], ["H", 0.0, 0.8333, 0.33], ["H", 1.0, 0.3333, 0.33], ["Ga", 0.013, 0.5045, 0.996], ["Ga", 0.1653, 0.8407, 0.9988], ["Ga", 0.9979, 0.005, 0.0022], ["Ga", 0.1774, 0.3252, 0.9972], ["Ga", 0.3394, 0.6642, 0.9989], ["Ga", 0.3422, 0.1624, 0.0011], ["Ga", 0.4997, 0.4997, 0.01], ["Ga", 0.6757, 0.8402, 0.9991], ["Ga", 0.4976, 0.9921, 0.997], ["Ga", 0.6692, 0.3352, 0.9977], ["Ga", 0.8355, 0.661, 0.0104], ["Ga", 0.834, 0.1709, 0.9988], ["N", 0.1722, 0.6729, 0.0114], ["N", 0.3355, 0.9943, 0.0139], ["N", 0.174, 0.163, 0.014], ["N", 0.3313, 0.4957, 0.0145], ["N", 0.5053, 0.8303, 0.0127], ["N", 0.5049, 0.3348, 0.0141], ["N", 0.6694, 0.6673, 0.0141], ["N", 0.8329, 0.0059, 0.0146], ["N", 0.6624, 0.1662, 0.0117], ["N", 0.8412, 0.496, 0.0131], ["N", 0.997, 0.8344, 0.0143], ["N", 0.0107, 0.3361, 0.0107], ["Ga", 0.1671, 0.6676, 0.0521], ["Ga", 0.3342, 0.9985, 0.0534], ["Ga", 0.1683, 0.1675, 0.0536], ["Ga", 0.3293, 0.4993, 0.0546], ["Ga", 0.5003, 0.8336, 0.0527], ["Ga", 0.5005, 0.3303, 0.0547], ["Ga", 0.6669, 0.6695, 0.0557], ["Ga", 0.8329, 0.0015, 0.0539], ["Ga", 0.6654, 0.1651, 0.0522], ["Ga", 0.8345, 0.4951, 0.0541], ["Ga", 0.0034, 0.8368, 0.0549], ["Ga", 0.0017, 0.3335, 0.0519], ["N", 0.0, 0.5, 0.0667], ["N", 0.1667, 0.8333, 0.0667], ["N", 0.0, 0.0, 0.0667], ["N", 0.1667, 0.3333, 0.0667], ["N", 0.3333, 0.6667, 0.0667], ["N", 0.3333, 0.1667, 0.0667], ["N", 0.5, 0.5, 0.0667], ["N", 0.6667, 0.8333, 0.0667], ["N", 0.5, 0.0, 0.0667], ["N", 0.6667, 0.3333, 0.0667], ["N", 0.8333, 0.6667, 0.0667], ["N", 0.8333, 0.1667, 0.0667], ["Ga", 0.0, 0.5, 0.1071], ["Ga", 0.1667, 0.8333, 0.1071], ["Ga", 0.0, 0.0, 0.1071], ["Ga", 0.1667, 0.3333, 0.1071], ["Ga", 0.3333, 0.6667, 0.1071], ["Ga", 0.3333, 0.1667, 0.1071], ["Ga", 0.5, 0.5, 0.1071], ["Ga", 0.6667, 0.8333, 0.1071], ["Ga", 0.5, 0.0, 0.1071], ["Ga", 0.6667, 0.3333, 0.1071], ["Ga", 0.8333, 0.6667, 0.1071], ["Ga", 0.8333, 0.1667, 0.1071], ["N", 0.1667, 0.6667, 0.1203], ["N", 0.3333, 1.0, 0.1203], ["N", 0.1667, 0.1667, 0.1203], ["N", 0.3333, 0.5, 0.1203], ["N", 0.5, 0.8333, 0.1203], ["N", 0.5, 0.3333, 0.1203], ["N", 0.6667, 0.6667, 0.1203], ["N", 0.8333, 1.0, 0.1203], ["N", 0.6667, 0.1667, 0.1203], ["N", 0.8333, 0.5, 0.1203], ["N", 0.0, 0.8333, 0.1203], ["N", 1.0, 0.3333, 0.1203], ["Ga", 0.1667, 0.6667, 0.1606], ["Ga", 0.3333, 1.0, 0.1606], ["Ga", 0.1667, 0.1667, 0.1606], ["Ga", 0.3333, 0.5, 0.1606], ["Ga", 0.5, 0.8333, 0.1606], ["Ga", 0.5, 0.3333, 0.1606], ["Ga", 0.6667, 0.6667, 0.1606], ["Ga", 0.8333, 1.0, 0.1606], ["Ga", 0.6667, 0.1667, 0.1606], ["Ga", 0.8333, 0.5, 0.1606], ["Ga", 0.0, 0.8333, 0.1606], ["Ga", 1.0, 0.3333, 0.1606], ["N", 0.0, 0.5, 0.1738], ["N", 0.1667, 0.8333, 0.1738], ["N", 0.0, 0.0, 0.1738], ["N", 0.1667, 0.3333, 0.1738], ["N", 0.3333, 0.6667, 0.1738], ["N", 0.3333, 0.1667, 0.1738], ["N", 0.5, 0.5, 0.1738], ["N", 0.6667, 0.8333, 0.1738], ["N", 0.5, 0.0, 0.1738], ["N", 0.6667, 0.3333, 0.1738], ["N", 0.8333, 0.6667, 0.1738], ["N", 0.8333, 0.1667, 0.1738], ["Ga", 0.0, 0.5, 0.2141], ["Ga", 0.1667, 0.8333, 0.2141], ["Ga", 0.0, 0.0, 0.2141], ["Ga", 0.1667, 0.3333, 0.2141], ["Ga", 0.3333, 0.6667, 0.2141], ["Ga", 0.3333, 0.1667, 0.2141], ["Ga", 0.5, 0.5, 0.2141], ["Ga", 0.6667, 0.8333, 0.2141], ["Ga", 0.5, 0.0, 0.2141], ["Ga", 0.6667, 0.3333, 0.2141], ["Ga", 0.8333, 0.6667, 0.2141], ["Ga", 0.8333, 0.1667, 0.2141], ["N", 0.1667, 0.6667, 0.2273], ["N", 0.3333, 1.0, 0.2273], ["N", 0.1667, 0.1667, 0.2273], ["N", 0.3333, 0.5, 0.2273], ["N", 0.5, 0.8333, 0.2273], ["N", 0.5, 0.3333, 0.2273], ["N", 0.6667, 0.6667, 0.2273], ["N", 0.8333, 1.0, 0.2273], ["N", 0.6667, 0.1667, 0.2273], ["N", 0.8333, 0.5, 0.2273], ["N", 0.0, 0.8333, 0.2273], ["N", 1.0, 0.3333, 0.2273], ["H", 0.3333, 1.0, 0.2483], ["H", 0.1667, 0.1667, 0.2483], ["H", 0.3333, 0.5, 0.2483], ["H", 0.5, 0.8333, 0.2483], ["H", 0.6667, 0.6667, 0.2483], ["H", 0.6667, 0.1667, 0.2483], ["H", 0.8333, 0.5, 0.2483], ["H", 0.0, 0.8333, 0.2483], ["H", 1.0, 0.3333, 0.2483], ["O", 0.355, 0.1922, 0.9102], ["Sr", 0.6585, 0.8411, 0.6371], ["O", 0.2272, 0.3058, 0.9612], ["O", 0.809, 0.5444, 0.8046], ["O", 0.9401, 0.7766, 0.8509], ["O", 0.7035, 0.9608, 0.9017], ["Sr", 0.4203, 0.1174, 0.6925], ["Sr", 0.988, 0.5959, 0.8375], ["Dy", 0.7946, 0.3352, 0.7966], ["O", 0.706, 0.3765, 0.6185], ["Sr", 0.1629, 0.9375, 0.8773], ["Sr", 0.1765, 0.0145, 0.7524], ["Dy", 0.6436, 0.5863, 0.8179], ["O", 0.9916, 0.0247, 0.9655], ["O", 0.3616, 0.5643, 0.7302], ["O", 0.6081, 0.6653, 0.6721], ["O", 0.9932, 0.8265, 0.7268], ["O", 0.8797, 0.2563, 0.671], ["O", 0.1923, 0.3378, 0.6693], ["O", 0.0926, 0.8114, 0.7896], ["O", 0.5317, 0.9185, 0.6666], ["Dy", 0.2176, 0.3449, 0.7117], ["O", 0.2101, 0.9214, 0.6687], ["Sr", 0.5339, 0.3766, 0.7466], ["O", 0.3813, 0.1579, 0.9646], ["O", 0.6731, 0.3827, 0.9617], ["O", 0.0185, 0.4088, 0.7894], ["Sr", 0.5326, 0.765, 0.9316], ["Dy", 0.6406, 0.5089, 0.6473], ["Sr", 0.215, 0.6246, 0.7626], ["Dy", 0.9977, 0.1735, 0.644], ["O", 0.4957, 0.499, 0.7844], ["Sr", 0.2385, 0.7506, 0.9404], ["O", 0.7164, 0.8368, 0.963], ["O", 0.4015, 0.1085, 0.7816], ["O", 0.9972, 0.0028, 0.6171], ["O", 0.0297, 0.5286, 0.9582], ["Dy", 0.1806, 0.0829, 0.9426], ["Sr", 0.3265, 0.2597, 0.8072], ["Dy", 0.9802, 0.9242, 0.8164], ["Dy", 0.9714, 0.2073, 0.7721], ["O", 0.1373, 0.8044, 0.6157], ["O", 0.8192, 0.6819, 0.6197], ["O", 0.7968, 0.3069, 0.8435], ["O", 0.6155, 0.3457, 0.6761], ["O", 0.7569, 0.1242, 0.7828], ["O", 0.9589, 0.2481, 0.9066], ["Sr", 0.5378, 0.0186, 0.7544], ["Sr", 0.8127, 0.3868, 0.7095], ["O", 0.1657, 0.3018, 0.6146], ["O", 0.9081, 0.6669, 0.6749], ["Dy", 0.4399, 0.7555, 0.6989], ["O", 0.8224, 0.1839, 0.9618], ["O", 0.3957, 0.7107, 0.6158], ["O", 0.995, 0.9447, 0.9133], ["Dy", 0.4834, 0.0944, 0.9275], ["Sr", 0.7829, 0.8185, 0.8776], ["Dy", 0.3062, 0.9278, 0.8126], ["Sr", 0.45, 0.5038, 0.8785], ["O", 0.7046, 0.6219, 0.7373], ["O", 0.4785, 0.4978, 0.6192], ["O", 0.8688, 0.0195, 0.8445], ["O", 0.8792, 0.9656, 0.6721], ["Sr", 0.8664, 0.7561, 0.9447], ["O", 0.2248, 0.7635, 0.847], ["Sr", 0.9377, 0.4972, 0.6442], ["Sr", 0.4846, 0.3981, 0.943], ["O", 0.2247, 0.0433, 0.8339], ["O", 0.3525, 0.9116, 0.9025], ["O", 0.6469, 0.1396, 0.7132], ["O", 0.3283, 0.6176, 0.8998], ["Sr", 0.6528, 0.9216, 0.8149], ["Dy", 0.2792, 0.4984, 0.6366], ["O", 0.8142, 0.1265, 0.6169], ["O", 0.0941, 0.5051, 0.6133], ["O", 0.4591, 0.7966, 0.7798], ["Dy", 0.7982, 0.0794, 0.7021], ["O", 0.473, 0.0158, 0.6153], ["Sr", 0.1656, 0.4356, 0.9312], ["O", 0.3406, 0.6255, 0.9627], ["Dy", 0.7918, 0.7632, 0.7018], ["O", 0.4719, 0.9471, 0.9602], ["O", 0.33, 0.8521, 0.7225], ["Dy", 0.0107, 0.853, 0.6436], ["O", 0.9963, 0.2151, 0.7277], ["Dy", 0.5707, 0.6973, 0.759], ["Sr", 0.8308, 0.3602, 0.9317], ["O", 0.6582, 0.2037, 0.9001], ["O", 0.3137, 0.2221, 0.7227], ["Dy", 0.8924, 0.6446, 0.7608], ["O", 0.5016, 0.9874, 0.8406], ["O", 0.7501, 0.3959, 0.7566], ["O", 0.6333, 0.6138, 0.9152], ["O", 0.5067, 0.3966, 0.8421], ["Dy", 0.3245, 0.8392, 0.6405], ["Dy", 0.862, 0.0555, 0.9341], ["Dy", 0.4053, 0.8014, 0.8691], ["O", 0.0226, 0.5885, 0.7335], ["Dy", 0.8128, 0.1544, 0.8719], ["O", 0.6593, 0.8589, 0.7227], ["Dy", 0.1172, 0.7514, 0.7022], ["Sr", 0.6563, 0.1703, 0.6453], ["O", 0.1323, 0.8661, 0.9622], ["Sr", 0.548, 0.2165, 0.8586], ["O", 0.0872, 0.1126, 0.7873], ["O", 0.7619, 0.7905, 0.7933], ["O", 0.2456, 0.6563, 0.6713], ["O", 0.5589, 0.707, 0.8499]]}, "structure_after_r2scan": {"lattice_angstrom": [[9.567, 5.524, 0.0], [-9.567, 5.524, 0.0], [0.0, 0.0, 48.516]], "sites_fractional": [["Ga", 0.0156, 0.5019, 0.5799], ["Ga", 0.1587, 0.8281, 0.5782], ["Ga", 0.0007, 0.0, 0.5796], ["Ga", 0.1606, 0.3285, 0.5782], ["Ga", 0.3374, 0.6721, 0.5793], ["Ga", 0.3341, 0.1669, 0.5722], ["Ga", 0.4924, 0.4973, 0.5812], ["Ga", 0.6671, 0.8334, 0.569], ["Ga", 0.4969, 0.0057, 0.5792], ["Ga", 0.6792, 0.3428, 0.5817], ["Ga", 0.8322, 0.6689, 0.5812], ["Ga", 0.8283, 0.1621, 0.5801], ["N", 0.1735, 0.6711, 0.5644], ["N", 0.3269, 0.9968, 0.5643], ["N", 0.166, 0.1644, 0.5643], ["N", 0.3302, 0.5, 0.5658], ["N", 0.5022, 0.8406, 0.5645], ["N", 0.5046, 0.3361, 0.5667], ["N", 0.6612, 0.6612, 0.5654], ["N", 0.8359, 0.0006, 0.5644], ["N", 0.6661, 0.1709, 0.5661], ["N", 0.8448, 0.508, 0.5669], ["N", 0.9949, 0.833, 0.5652], ["N", 0.9942, 0.3267, 0.565], ["Ga", 0.167, 0.6666, 0.525], ["Ga", 0.332, 0.9979, 0.5243], ["Ga", 0.1652, 0.1664, 0.5243], ["Ga", 0.3328, 0.5001, 0.5257], ["Ga", 0.4973, 0.8341, 0.5241], ["Ga", 0.503, 0.3355, 0.5253], ["Ga", 0.6664, 0.663, 0.5246], ["Ga", 0.8366, 0.0033, 0.5241], ["Ga", 0.6672, 0.168, 0.526], ["Ga", 0.8361, 0.5015, 0.5264], ["Ga", 0.9989, 0.833, 0.5255], ["Ga", 0.9988, 0.3329, 0.5253], ["N", 0.0, 0.5, 0.5116], ["N", 0.1667, 0.8333, 0.5116], ["N", 0.0, 0.0, 0.5116], ["N", 0.1667, 0.3333, 0.5116], ["N", 0.3333, 0.6667, 0.5116], ["N", 0.3333, 0.1667, 0.5116], ["N", 0.5, 0.5, 0.5116], ["N", 0.6667, 0.8333, 0.5116], ["N", 0.5, 0.0, 0.5116], ["N", 0.6667, 0.3333, 0.5116], ["N", 0.8333, 0.6667, 0.5116], ["N", 0.8333, 0.1667, 0.5116], ["Ga", 0.0, 0.5, 0.4713], ["Ga", 0.1667, 0.8333, 0.4713], ["Ga", 0.0, 0.0, 0.4713], ["Ga", 0.1667, 0.3333, 0.4713], ["Ga", 0.3333, 0.6667, 0.4713], ["Ga", 0.3333, 0.1667, 0.4713], ["Ga", 0.5, 0.5, 0.4713], ["Ga", 0.6667, 0.8333, 0.4713], ["Ga", 0.5, 0.0, 0.4713], ["Ga", 0.6667, 0.3333, 0.4713], ["Ga", 0.8333, 0.6667, 0.4713], ["Ga", 0.8333, 0.1667, 0.4713], ["N", 0.1667, 0.6667, 0.4581], ["N", 0.3333, 1.0, 0.4581], ["N", 0.1667, 0.1667, 0.4581], ["N", 0.3333, 0.5, 0.4581], ["N", 0.5, 0.8333, 0.4581], ["N", 0.5, 0.3333, 0.4581], ["N", 0.6667, 0.6667, 0.4581], ["N", 0.8333, 1.0, 0.4581], ["N", 0.6667, 0.1667, 0.4581], ["N", 0.8333, 0.5, 0.4581], ["N", 0.0, 0.8333, 0.4581], ["N", 1.0, 0.3333, 0.4581], ["Ga", 0.1667, 0.6667, 0.4177], ["Ga", 0.3333, 1.0, 0.4177], ["Ga", 0.1667, 0.1667, 0.4177], ["Ga", 0.3333, 0.5, 0.4177], ["Ga", 0.5, 0.8333, 0.4177], ["Ga", 0.5, 0.3333, 0.4177], ["Ga", 0.6667, 0.6667, 0.4177], ["Ga", 0.8333, 1.0, 0.4177], ["Ga", 0.6667, 0.1667, 0.4177], ["Ga", 0.8333, 0.5, 0.4177], ["Ga", 0.0, 0.8333, 0.4177], ["Ga", 1.0, 0.3333, 0.4177], ["N", 0.0, 0.5, 0.4045], ["N", 0.1667, 0.8333, 0.4045], ["N", 0.0, 0.0, 0.4045], ["N", 0.1667, 0.3333, 0.4045], ["N", 0.3333, 0.6667, 0.4045], ["N", 0.3333, 0.1667, 0.4045], ["N", 0.5, 0.5, 0.4045], ["N", 0.6667, 0.8333, 0.4045], ["N", 0.5, 0.0, 0.4045], ["N", 0.6667, 0.3333, 0.4045], ["N", 0.8333, 0.6667, 0.4045], ["N", 0.8333, 0.1667, 0.4045], ["Ga", 0.0, 0.5, 0.3642], ["Ga", 0.1667, 0.8333, 0.3642], ["Ga", 0.0, 0.0, 0.3642], ["Ga", 0.1667, 0.3333, 0.3642], ["Ga", 0.3333, 0.6667, 0.3642], ["Ga", 0.3333, 0.1667, 0.3642], ["Ga", 0.5, 0.5, 0.3642], ["Ga", 0.6667, 0.8333, 0.3642], ["Ga", 0.5, 0.0, 0.3642], ["Ga", 0.6667, 0.3333, 0.3642], ["Ga", 0.8333, 0.6667, 0.3642], ["Ga", 0.8333, 0.1667, 0.3642], ["N", 0.1667, 0.6667, 0.351], ["N", 0.3333, 1.0, 0.351], ["N", 0.1667, 0.1667, 0.351], ["N", 0.3333, 0.5, 0.351], ["N", 0.5, 0.8333, 0.351], ["N", 0.5, 0.3333, 0.351], ["N", 0.6667, 0.6667, 0.351], ["N", 0.8333, 1.0, 0.351], ["N", 0.6667, 0.1667, 0.351], ["N", 0.8333, 0.5, 0.351], ["N", 0.0, 0.8333, 0.351], ["N", 1.0, 0.3333, 0.351], ["H", 0.3333, 1.0, 0.33], ["H", 0.1667, 0.1667, 0.33], ["H", 0.3333, 0.5, 0.33], ["H", 0.5, 0.8333, 0.33], ["H", 0.6667, 0.6667, 0.33], ["H", 0.6667, 0.1667, 0.33], ["H", 0.8333, 0.5, 0.33], ["H", 0.0, 0.8333, 0.33], ["H", 1.0, 0.3333, 0.33], ["Ga", 0.0089, 0.5031, 0.996], ["Ga", 0.1624, 0.8408, 0.9987], ["Ga", 0.9947, 0.0056, 0.002], ["Ga", 0.1756, 0.3246, 0.9968], ["Ga", 0.3357, 0.6635, 0.9985], ["Ga", 0.3402, 0.162, 0.0003], ["Ga", 0.4986, 0.4998, 0.0089], ["Ga", 0.6726, 0.8399, 0.9984], ["Ga", 0.4942, 0.9917, 0.9961], ["Ga", 0.6678, 0.3413, 0.9975], ["Ga", 0.8348, 0.6617, 0.0096], ["Ga", 0.8306, 0.1699, 0.9986], ["N", 0.1689, 0.6725, 0.0112], ["N", 0.3335, 0.9945, 0.0136], ["N", 0.1726, 0.1629, 0.0138], ["N", 0.3302, 0.4956, 0.0141], ["N", 0.5027, 0.8304, 0.0122], ["N", 0.5017, 0.334, 0.014], ["N", 0.6682, 0.6679, 0.0138], ["N", 0.8288, 0.0048, 0.0145], ["N", 0.6594, 0.1683, 0.0111], ["N", 0.8404, 0.4972, 0.0135], ["N", 0.9954, 0.8358, 0.0143], ["N", 0.0085, 0.335, 0.0106], ["Ga", 0.1666, 0.6675, 0.0519], ["Ga", 0.3342, 0.9987, 0.0531], ["Ga", 0.1683, 0.1675, 0.0533], ["Ga", 0.3293, 0.4992, 0.0542], ["Ga", 0.5001, 0.8338, 0.0523], ["Ga", 0.5001, 0.3304, 0.0543], ["Ga", 0.6667, 0.6695, 0.0552], ["Ga", 0.8322, 0.0013, 0.0537], ["Ga", 0.6646, 0.1654, 0.0518], ["Ga", 0.8346, 0.4956, 0.054], ["Ga", 0.003, 0.8368, 0.0546], ["Ga", 0.0015, 0.3333, 0.0516], ["N", 0.0, 0.5, 0.0667], ["N", 0.1667, 0.8333, 0.0667], ["N", 0.0, 0.0, 0.0667], ["N", 0.1667, 0.3333, 0.0667], ["N", 0.3333, 0.6667, 0.0667], ["N", 0.3333, 0.1667, 0.0667], ["N", 0.5, 0.5, 0.0667], ["N", 0.6667, 0.8333, 0.0667], ["N", 0.5, 0.0, 0.0667], ["N", 0.6667, 0.3333, 0.0667], ["N", 0.8333, 0.6667, 0.0667], ["N", 0.8333, 0.1667, 0.0667], ["Ga", 0.0, 0.5, 0.1071], ["Ga", 0.1667, 0.8333, 0.1071], ["Ga", 0.0, 0.0, 0.1071], ["Ga", 0.1667, 0.3333, 0.1071], ["Ga", 0.3333, 0.6667, 0.1071], ["Ga", 0.3333, 0.1667, 0.1071], ["Ga", 0.5, 0.5, 0.1071], ["Ga", 0.6667, 0.8333, 0.1071], ["Ga", 0.5, 0.0, 0.1071], ["Ga", 0.6667, 0.3333, 0.1071], ["Ga", 0.8333, 0.6667, 0.1071], ["Ga", 0.8333, 0.1667, 0.1071], ["N", 0.1667, 0.6667, 0.1203], ["N", 0.3333, 1.0, 0.1203], ["N", 0.1667, 0.1667, 0.1203], ["N", 0.3333, 0.5, 0.1203], ["N", 0.5, 0.8333, 0.1203], ["N", 0.5, 0.3333, 0.1203], ["N", 0.6667, 0.6667, 0.1203], ["N", 0.8333, 1.0, 0.1203], ["N", 0.6667, 0.1667, 0.1203], ["N", 0.8333, 0.5, 0.1203], ["N", 0.0, 0.8333, 0.1203], ["N", 1.0, 0.3333, 0.1203], ["Ga", 0.1667, 0.6667, 0.1606], ["Ga", 0.3333, 1.0, 0.1606], ["Ga", 0.1667, 0.1667, 0.1606], ["Ga", 0.3333, 0.5, 0.1606], ["Ga", 0.5, 0.8333, 0.1606], ["Ga", 0.5, 0.3333, 0.1606], ["Ga", 0.6667, 0.6667, 0.1606], ["Ga", 0.8333, 1.0, 0.1606], ["Ga", 0.6667, 0.1667, 0.1606], ["Ga", 0.8333, 0.5, 0.1606], ["Ga", 0.0, 0.8333, 0.1606], ["Ga", 1.0, 0.3333, 0.1606], ["N", 0.0, 0.5, 0.1738], ["N", 0.1667, 0.8333, 0.1738], ["N", 0.0, 0.0, 0.1738], ["N", 0.1667, 0.3333, 0.1738], ["N", 0.3333, 0.6667, 0.1738], ["N", 0.3333, 0.1667, 0.1738], ["N", 0.5, 0.5, 0.1738], ["N", 0.6667, 0.8333, 0.1738], ["N", 0.5, 0.0, 0.1738], ["N", 0.6667, 0.3333, 0.1738], ["N", 0.8333, 0.6667, 0.1738], ["N", 0.8333, 0.1667, 0.1738], ["Ga", 0.0, 0.5, 0.2141], ["Ga", 0.1667, 0.8333, 0.2141], ["Ga", 0.0, 0.0, 0.2141], ["Ga", 0.1667, 0.3333, 0.2141], ["Ga", 0.3333, 0.6667, 0.2141], ["Ga", 0.3333, 0.1667, 0.2141], ["Ga", 0.5, 0.5, 0.2141], ["Ga", 0.6667, 0.8333, 0.2141], ["Ga", 0.5, 0.0, 0.2141], ["Ga", 0.6667, 0.3333, 0.2141], ["Ga", 0.8333, 0.6667, 0.2141], ["Ga", 0.8333, 0.1667, 0.2141], ["N", 0.1667, 0.6667, 0.2273], ["N", 0.3333, 1.0, 0.2273], ["N", 0.1667, 0.1667, 0.2273], ["N", 0.3333, 0.5, 0.2273], ["N", 0.5, 0.8333, 0.2273], ["N", 0.5, 0.3333, 0.2273], ["N", 0.6667, 0.6667, 0.2273], ["N", 0.8333, 1.0, 0.2273], ["N", 0.6667, 0.1667, 0.2273], ["N", 0.8333, 0.5, 0.2273], ["N", 0.0, 0.8333, 0.2273], ["N", 1.0, 0.3333, 0.2273], ["H", 0.3333, 1.0, 0.2483], ["H", 0.1667, 0.1667, 0.2483], ["H", 0.3333, 0.5, 0.2483], ["H", 0.5, 0.8333, 0.2483], ["H", 0.6667, 0.6667, 0.2483], ["H", 0.6667, 0.1667, 0.2483], ["H", 0.8333, 0.5, 0.2483], ["H", 0.0, 0.8333, 0.2483], ["H", 1.0, 0.3333, 0.2483], ["O", 0.329, 0.1741, 0.9091], ["Sr", 0.6442, 0.8313, 0.6378], ["O", 0.2245, 0.3047, 0.9608], ["O", 0.7739, 0.5363, 0.803], ["O", 0.9065, 0.7692, 0.8497], ["O", 0.6834, 0.9601, 0.902], ["Sr", 0.397, 0.116, 0.6919], ["Sr", 0.959, 0.5928, 0.8345], ["Dy", 0.7599, 0.3262, 0.7964], ["O", 0.7118, 0.3767, 0.6186], ["Sr", 0.1328, 0.9268, 0.8768], ["Sr", 0.144, 0.012, 0.7523], ["Dy", 0.6162, 0.5837, 0.8176], ["O", 0.9847, 0.0343, 0.966], ["O", 0.3371, 0.558, 0.7299], ["O", 0.5974, 0.6525, 0.6709], ["O", 0.9712, 0.8182, 0.7261], ["O", 0.8639, 0.2446, 0.6713], ["O", 0.172, 0.3337, 0.6693], ["O", 0.0605, 0.803, 0.7894], ["O", 0.5115, 0.9063, 0.6664], ["Dy", 0.1909, 0.3413, 0.712], ["O", 0.1938, 0.9116, 0.6684], ["Sr", 0.5048, 0.3779, 0.7467], ["O", 0.3755, 0.155, 0.9636], ["O", 0.6764, 0.4161, 0.9631], ["O", 0.983, 0.4072, 0.7891], ["Sr", 0.5146, 0.7614, 0.931], ["Dy", 0.6449, 0.5074, 0.6469], ["Sr", 0.1955, 0.6243, 0.7619], ["Dy", 0.9851, 0.1642, 0.6443], ["O", 0.4693, 0.4988, 0.7845], ["Sr", 0.2189, 0.7377, 0.9399], ["O", 0.7051, 0.8323, 0.9618], ["O", 0.3673, 0.1015, 0.7816], ["O", 0.9955, 0.0013, 0.6171], ["O", 0.0152, 0.5194, 0.9582], ["Dy", 0.1637, 0.0685, 0.9428], ["Sr", 0.2969, 0.2549, 0.8075], ["Dy", 0.9481, 0.922, 0.8162], ["Dy", 0.9438, 0.2075, 0.7723], ["O", 0.1279, 0.8006, 0.6151], ["O", 0.8067, 0.6872, 0.6181], ["O", 0.765, 0.2969, 0.8433], ["O", 0.5964, 0.3341, 0.6751], ["O", 0.729, 0.1196, 0.7821], ["O", 0.9373, 0.2402, 0.9066], ["Sr", 0.5093, 0.0173, 0.7542], ["Sr", 0.7832, 0.3732, 0.7101], ["O", 0.1586, 0.2974, 0.6146], ["O", 0.8873, 0.6537, 0.6735], ["Dy", 0.415, 0.7507, 0.7], ["O", 0.8107, 0.1773, 0.9618], ["O", 0.3876, 0.7048, 0.616], ["O", 0.9696, 0.9318, 0.9141], ["Dy", 0.4574, 0.0779, 0.9257], ["Sr", 0.7537, 0.8136, 0.8768], ["Dy", 0.2717, 0.9227, 0.8124], ["Sr", 0.4217, 0.5013, 0.8777], ["O", 0.6836, 0.618, 0.7375], ["O", 0.4757, 0.491, 0.6188], ["O", 0.839, 0.0148, 0.8444], ["O", 0.859, 0.9577, 0.6719], ["Sr", 0.8305, 0.7274, 0.9428], ["O", 0.1918, 0.7555, 0.8463], ["Sr", 0.9532, 0.4844, 0.6497], ["Sr", 0.4682, 0.3866, 0.941], ["O", 0.1872, 0.0343, 0.8333], ["O", 0.3236, 0.8975, 0.9018], ["O", 0.6207, 0.125, 0.7119], ["O", 0.3013, 0.612, 0.9001], ["Sr", 0.6215, 0.9207, 0.815], ["Dy", 0.278, 0.49, 0.6365], ["O", 0.8057, 0.1209, 0.6167], ["O", 0.0912, 0.5029, 0.6139], ["O", 0.4374, 0.7963, 0.7786], ["Dy", 0.7775, 0.0695, 0.7022], ["O", 0.4601, 0.0104, 0.6151], ["Sr", 0.1467, 0.4237, 0.9315], ["O", 0.3268, 0.6197, 0.9625], ["Dy", 0.7696, 0.7553, 0.7014], ["O", 0.4605, 0.9413, 0.9595], ["O", 0.3036, 0.8393, 0.723], ["Dy", 0.9968, 0.8422, 0.6428], ["O", 0.9709, 0.2093, 0.7281], ["Dy", 0.5542, 0.7002, 0.7593], ["Sr", 0.81, 0.3486, 0.933], ["O", 0.6355, 0.2034, 0.9006], ["O", 0.2867, 0.2181, 0.7221], ["Dy", 0.8675, 0.6333, 0.76], ["O", 0.4655, 0.9816, 0.8407], ["O", 0.7156, 0.3825, 0.7559], ["O", 0.6098, 0.6079, 0.9141], ["O", 0.4777, 0.3929, 0.8418], ["Dy", 0.3111, 0.8305, 0.6408], ["Dy", 0.8484, 0.0473, 0.9334], ["Dy", 0.3723, 0.7912, 0.8678], ["O", 0.9958, 0.5772, 0.7327], ["Dy", 0.7878, 0.1501, 0.8724], ["O", 0.6378, 0.8479, 0.7214], ["Dy", 0.0937, 0.7458, 0.7024], ["Sr", 0.643, 0.1645, 0.6455], ["O", 0.1252, 0.8641, 0.9623], ["Sr", 0.5222, 0.2143, 0.8588], ["O", 0.0569, 0.1098, 0.7874], ["O", 0.7291, 0.7888, 0.7936], ["O", 0.2234, 0.6467, 0.6712], ["O", 0.5266, 0.7054, 0.8503]]}, "definitions": "The barrier for holes is the channel's valence edge less the insulator's, and that for electrons is the insulator's conduction edge less the channel's. By our own rule, the glass's valence edge passes over one filled level for every 20 anions, which in oxides usually puts it 0.2 to 0.7 eV under the highest, and with nitrogen can put it further. Its conduction edge passes over up to as many empty levels that are spread over fewer than ten atoms.", "run_times": ["r²SCAN and HSE06 on the channel's crystal in our DFT code (4 atoms): 11 s on 16 vCPUs (Intel Xeon).", "melt, quench and vibrations of the glass with PET-MAD, 6 runs (99 atoms): 1,717 to 1,892 s each on 4 vCPUs (AMD EPYC).", "r²SCAN relaxation of the glass in our DFT code, 6 runs (99 atoms): 137 to 1,111 s each on 16 vCPUs (AMD EPYC, Intel Xeon).", "levels of the glass in our DFT code, once with HSE06 and twice with dielectric-dependent PBE0, 6 runs (99 atoms): 268 to 713 s each on 16 vCPUs (AMD EPYC, Intel Xeon).", "melt and quench of the insulator on the channel with PET-MAD, 10 runs (276 atoms): 581 to 1,395 s each on 16 vCPUs (AMD EPYC, Intel Xeon).", "r²SCAN relaxation of the stack in our DFT code, 10 runs (366 atoms): 501 to 1,278 s each on 16 vCPUs (AMD EPYC, Intel Xeon)."]}